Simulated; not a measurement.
{"formula": "Ru2ZrGe", "space_group": "Fm-3m", "property": "lattice thermal conductivity", "of": {"temperature_K": 600}, "method": {"name": "the phonons' Boltzmann equation with three-phonon, four-phonon and isotope scattering, and wave-like tunnelling between branches, on forces from r²SCAN", "program": "The DFT code, phono3py 4.13 and FourPhonon 1.3, with our own scripts for the force constants", "known_error": "In our test of r²SCAN near 300 K on 44 crystals that are bonded in three dimensions, it lay typically 13% above single crystals' measured values and 50% above polycrystals', and one in ten was off by a factor of 2."}, "notes": ["The crystal is taken as perfectly ordered, and any mixing of its elements on one kind of site, as in a solid solution, would usually lower the conductivity, and greatly if their masses differ widely.", "The conductivity is a mean over directions, for the perfect lattice as it is at 0 K, whether or not that survives to this temperature.", "The force constants were fitted to the forces in 72 randomly displaced supercells, without the long-range forces of Born charges, for which the crystal's gap in r²SCAN is too narrow.", "The strongest bonds set the cubic forces' share, which says little of a loosely held atom.", "The carriers' medians are weighted by the heat that each mode carries, and that of the free path needn't be the product of the other two. These medians follow whichever modes still carry the heat, so more scattering can raise them.", "Branches are counted from the lowest at each wavevector.", "The phonons' mesh has 3,375 wavevectors, and a listed mode's share of the heat is that of all its equivalent wavevectors together. The modes nearest Γ also stand for the longer waves that the mesh misses, so their shares, and those of the lowest frequencies, depend on the mesh. The four-phonon rates are sampled at random, so the lifetime and share of a mode that is scattered mostly that way can be far off.", "Tunnelling between branches is in the conductivity, and is left out of the shares of the heat and of the medians.", "The grains' walls are taken to scatter every phonon.", "Wavevectors q are in the reciprocal axes of the conventional cell.", "The remaining notes are on the crystal's structure and ground state.", "In an intermetallic compound, boride, carbide or silicide of a transition metal, the gap in r²SCAN can be too wide as well as too narrow."], "values": {"conductivity_W_per_m_K": 9.0, "isotopically_pure_conductivity_W_per_m_K": 9.8, "conductivity_in_100_nm_grains_W_per_m_K": 7.4, "frequency_below_which_heat_is_carried_in_100_nm_grains_cm-1": {"50%": 134, "90%": 205}, "percent_of_heat_by_the_lowest_three_branches_in_100_nm_grains": 60, "lattice_thermal_diffusivity_mm2_per_s": 3.3, "isochoric_heat_capacity_MJ_per_m3_K": 2.68, "heat_carriers": {"median_free_path_nm": 11, "median_speed_km_per_s": 2.7, "median_lifetime_ps": 4.6, "percent_of_heat_capacity_that_carries_half_the_heat": 5.1}, "frequency_below_which_heat_is_carried_cm-1": {"50%": 126, "90%": 201}, "percent_of_heat_by_frequency_cm-1": {"0 to 25": 4, "25 to 50": 9, "50 to 75": 11, "75 to 100": 11, "100 to 125": 14, "125 to 150": 13, "150 to 175": 12, "175 to 200": 15, "200 to 225": 5, "225 to 250": 1, "over 250": 4}, "percent_of_heat_by_branch": {"1": 17, "2": 18, "3": 29, "4": 3, "5": 3, "6": 5, "7 to 12": 25}, "modes_that_carry_the_most_heat": [{"branch": 3, "at": "q = (1/15, 1/15, 1/15)", "equivalent_wavevectors": 8, "frequency_cm-1": 36, "speed_km_per_s": 5.8, "lifetime_ps": 22, "percent_of_heat": 2.5}, {"branch": 3, "at": "q = (2/15, 0, 0)", "equivalent_wavevectors": 6, "frequency_cm-1": 43, "speed_km_per_s": 5.9, "lifetime_ps": 27, "percent_of_heat": 2.2}, {"branch": 3, "at": "q = (1/5, 1/15, 1/15)", "equivalent_wavevectors": 24, "frequency_cm-1": 70, "speed_km_per_s": 5.6, "lifetime_ps": 8.4, "percent_of_heat": 1.9}, {"branch": 3, "at": "q = (1/3, 1/5, 1/15)", "equivalent_wavevectors": 48, "frequency_cm-1": 118, "speed_km_per_s": 5.0, "lifetime_ps": 5.7, "percent_of_heat": 1.8}, {"branch": 3, "at": "q = (2/15, 2/15, 0)", "equivalent_wavevectors": 12, "frequency_cm-1": 59, "speed_km_per_s": 5.7, "lifetime_ps": 12, "percent_of_heat": 1.6}, {"branch": 3, "at": "q = (7/15, 1/5, 1/15)", "equivalent_wavevectors": 48, "frequency_cm-1": 148, "speed_km_per_s": 4.3, "lifetime_ps": 6.3, "percent_of_heat": 1.5}, {"branch": 2, "at": "q = (1/15, 1/15, 1/15)", "equivalent_wavevectors": 8, "frequency_cm-1": 20, "speed_km_per_s": 3.3, "lifetime_ps": 38, "percent_of_heat": 1.4}, {"branch": 1, "at": "q = (1/15, 1/15, 1/15)", "equivalent_wavevectors": 8, "frequency_cm-1": 20, "speed_km_per_s": 3.3, "lifetime_ps": 38, "percent_of_heat": 1.4}], "heat_capacity_weighted_anharmonic_linewidth_percent_of_frequency": 0.88, "cubic_forces_at_classical_thermal_displacements_percent_of_harmonic": 15, "four_phonon_percent_of_heat_carrying_phonons_scattering": 22, "tunnelling_percent_of_conductivity": 2}, "structure": {"cell": {"a": 6.245}, "sites": [["Ru", "8c", 0.25, 0.25, 0.25], ["Zr", "4a", 0, 0, 0], ["Ge", "4b", 0.5, 0.5, 0.5]], "relaxed_in": "r²SCAN", "starting_structure": "a calculated one from the Materials Project"}, "ground_state": {"method": "r²SCAN", "program": "dft", "energy_above_hull_meV_per_atom": 0, "magnetic_order": "none"}, "notes_on_the_results": {"notes": ["The conductivity would be 38% higher without four-phonon scattering, and 2% lower in the relaxation-time approximation.", "Our own correction for the longest sound waves, which phono3py's mesh samples poorly, gives 4% of the conductivity.", "By the fitted force constants, the lowest optical mode at Γ is 172 cm⁻¹, with 77% of its kinetic energy on Ge and 22% on Ru; and the lowest mode of the waves that double the cell, at L, is 120 cm⁻¹, moving the atoms mostly across the wavevector, with 63% of its kinetic energy on Ru and 37% on Zr. A mode can be low because its atoms are heavy, so these shares needn't show which atom is held most loosely.", "A separate calculation of its harmonic spectrum, by frozen waves, found no imaginary mode at its own wavevectors."]}, "run_times": {"this_property": ["Drawing of randomly displaced supercells: 1 s on 4 vCPUs (AMD EPYC).", "r²SCAN single point, 70 runs: from 12 s (20 atoms, 72 k-points) to 61 s (32 atoms, 48 k-points) on 16 vCPUs, summing to 24 min.", "r²SCAN single point, 6 runs (16 atoms): from 23 s to 33 s (both of those: 72 k-points) on 4 vCPUs (AMD EPYC), summing to 2.7 min.", "phono3py and FourPhonon, phonon Boltzmann transport with three-phonon scattering and randomly sampled four-phonon processes, after a fit of force constants to given forces (4 atoms, 3,375 three-phonon q-points): 2.0 min on 16 vCPUs (AMD EPYC).", "Together these used 7.0 vCPU-hours."]}}